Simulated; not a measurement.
{"formula": "Sc3Pd12Sn", "space_group": "P4/mmm", "property": "Mössbauer parameters", "of": {"nucleus": "119Sn"}, "method": {"name": "r²SCAN", "program": "dft", "known_error": "In our tests its isomer shifts missed 27 measured ones by 0.12 mm/s on average, and its splittings were typically a quarter off, and too large for tin(II)."}, "notes": ["The parameters are for atoms at rest. Velocities are for the γ ray of 23.87 keV. The splitting has the sign of eQVzz, for the excited level's tabulated quadrupole moment Q of −132 mb (Stone, IAEA, INDC(NDS)-0833, 2021).", "The isomer shift is against CaSnO₃ or SnO₂, from the density at the nucleus by a straight line that is fitted to the measured shifts of 27 sites. How well it ranks similar crystals hasn't been tested.", "Spin–orbit coupling is left out, which can move the gradients at and beside Sn. In our tests it moved some heavy elements' by next to nothing, and Bi's in Bi₂Se₃ by over half."], "structure": {"cell": {"a": 3.985, "c": 15.897}, "sites": [["Sc", "1a", 0, 0, 0], ["Sc", "2g", 0, 0, 0.2486], ["Pd", "1c", 0.5, 0.5, 0], ["Pd", "1d", 0.5, 0.5, 0.5], ["Pd", "2h", 0.5, 0.5, 0.25], ["Pd", "4i", 0, 0.5, 0.1246], ["Pd", "4i", 0, 0.5, 0.3742], ["Sn", "1b", 0, 0, 0.5]], "relaxed_in": "r²SCAN", "starting_structure": "a calculated one from the Alexandria database"}, "values": {"sites": {"Sn": {"isomer_shift_mm_per_s": 1.75, "quadrupole_splitting_mm_per_s": 0.02, "Vzz_1e21_V_per_m2": -0.26, "asymmetry": 0, "Vzz_axis": "along c"}}}, "ground_state": {"method": "r²SCAN", "program": "dft", "energy_above_hull_meV_per_atom": 0, "magnetic_order": "none"}, "notes_on_the_results": {"notes": ["By Löwdin's projections, Sn's valence shell holds 1.45 s and 2.48 p electrons, of which the p orbital along the axis of Vzz holds 0.85 electrons, and the two across it 0.82 each on average. These counts move charge from anions to cations, so they compare only between sites with like neighbours, and to about 0.03 electron. In our tests an imbalance of under 0.2 electron followed the gradient poorly. In a few test crystals an s electron was worth about +3.6 mm/s of shift, and a p electron −0.4."]}, "run_times": {"this_property": ["r²SCAN single point with electric field gradients (16 atoms, 768 k-points): 14 s on 16 vCPUs (AMD EPYC).", "r²SCAN single point with electric field gradients (16 atoms, 392 k-points): 66 s on 4 vCPUs (Intel Xeon).", "r²SCAN single point (16 atoms, 864 k-points): 55 s on 16 vCPUs (Intel Xeon).", "Together these used 23 vCPU-minutes."]}}